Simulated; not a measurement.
{"formula": "SrSb2S4", "space_group": "Cc", "property": "electric field gradients and quadrupole couplings", "method": {"name": "r²SCAN+rVV10", "program": "dft", "known_error": "In our tests on 74 crystals, 83 quadrupole couplings of various elements lay typically 10% from the measured ones, and within 25% four times in five, though small ones can be far off."}, "notes": ["The gradients are for atoms at rest. Vzz is the tensor's principal value of largest size. A coupling is the size of eQVzz/h, for the isotope's tabulated quadrupole moment Q (Stone, IAEA, INDC(NDS)-0833, 2021). A site's number counts its element's sites in the structure's order.", "Spin–orbit coupling is left out, which can move the gradients at and beside Sb. In our tests it moved some heavy elements' by next to nothing, and Bi's in Bi₂Se₃ by over half.", "The remaining notes are on the crystal's structure and ground state.", "The gap in r²SCAN+rVV10 is typically 20 to 30% too narrow, by our tests."], "caution": "Some of these results are doubtful; see the notes after them.", "structure": {"cell": {"a": 8.847, "b": 12.286, "c": 7.876, "beta": 123.42}, "sites": [["Sr", "4a", 0, 0.1253, 0], ["Sb", "4a", 0.0154, 0.4885, 0.2365], ["Sb", "4a", 0.3263, 0.2528, 0.8477], ["S", "4a", 0.1117, 0.2628, 0.3647], ["S", "4a", 0.2446, 0.0547, 0.7671], ["S", "4a", 0.2733, 0.4795, 0.087], ["S", "4a", 0.4119, 0.1942, 0.2023]], "relaxed_in": "r²SCAN+rVV10", "starting_structure": "a calculated one from the Alexandria database"}, "values": {"sites": {"Sr": {"Vzz_1e21_V_per_m2": 3.76, "asymmetry": 0.24, "isotope": "87Sr", "quadrupole_coupling_size_MHz": 27.7, "highest_NQR_line_MHz": 4.6}, "Sb1": {"Vzz_1e21_V_per_m2": -17.7, "asymmetry": 0.3, "Vzz_axis": "at 29° to its shortest bond (to S)", "isotope": "121Sb", "quadrupole_coupling_size_MHz": 233, "highest_NQR_line_MHz": 68.7}, "Sb2": {"Vzz_1e21_V_per_m2": -19.2, "asymmetry": 0.45, "Vzz_axis": "at 49° to its shortest bond (to S)", "isotope": "121Sb", "quadrupole_coupling_size_MHz": 252, "highest_NQR_line_MHz": 73.0}, "S1": {"Vzz_1e21_V_per_m2": 9.16, "asymmetry": 0.56, "isotope": "33S", "quadrupole_coupling_size_MHz": 15.4, "highest_NQR_line_MHz": 8.08}, "S2": {"Vzz_1e21_V_per_m2": -11.3, "asymmetry": 0.39, "isotope": "33S", "quadrupole_coupling_size_MHz": 19.0, "highest_NQR_line_MHz": 9.72}, "S3": {"Vzz_1e21_V_per_m2": 10.8, "asymmetry": 0.63, "isotope": "33S", "quadrupole_coupling_size_MHz": 18.1, "highest_NQR_line_MHz": 9.6}, "S4": {"Vzz_1e21_V_per_m2": 8.21, "asymmetry": 0.86, "isotope": "33S", "quadrupole_coupling_size_MHz": 13.8, "highest_NQR_line_MHz": 7.69}}}, "ground_state": {"method": "r²SCAN+rVV10", "program": "dft", "energy_above_hull_meV_per_atom": 69, "magnetic_order": "none"}, "notes_on_the_results": {"notes": ["By Löwdin's projections, Sb1's p orbital along the axis of Vzz holds 0.86 electrons, and the two across it 0.73 each on average; Sb2's p orbital along the axis of Vzz holds 0.91 electrons, and the two across it 0.72 each on average. These counts move charge from anions to cations, so they compare only between sites with like neighbours, and to about 0.03 electron. In our tests an imbalance of under 0.2 electron followed the gradient poorly.", "Where the asymmetry is near 1, Vzz's sign and axis say little.", "The remaining notes are on the crystal's structure and ground state.", "The crystal lies 69 meV per atom above another structure of this formula, one built by analogy with a form of BaSb₂S₄, in space group P2_1/c."]}, "run_times": {"this_property": ["r²SCAN+rVV10 single point with electric field gradients (14 atoms, 105 k-points): 13 s on 16 vCPUs (AMD EPYC).", "r²SCAN+rVV10 single point (14 atoms, 105 k-points): 18 s on 16 vCPUs (AMD EPYC).", "Together these used 8.3 vCPU-minutes."]}}